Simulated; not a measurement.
{"formula": "Dy4Bi2S9", "space_group": "Pnma", "property": "Bader charges", "method": {"name": "r²SCAN, with Bader's analysis of the density", "program": "our DFT code", "known_error": "In our tests on ten compounds of lanthanides with 4f in the core, our DFT code's charge on the lanthanide was 0.03 to 0.08 e higher than VASP's, and no other element's differed by more."}, "notes": ["Sites are numbered by element in the order of the structure's list, and are given only where an element's atoms differ by 0.05 e or more.", "A Bader charge is not an oxidation state: in a salt it's usually smaller, and in an alloy it also counts how the atoms share the space.", "Our own script averages the atoms' charges, and gives any maximum of the density on a bond between two like atoms of a non-metal or metalloid to those atoms.", "The values leave out spin–orbit coupling.", "The remaining notes are on the crystal's structure and ground state.", "Dy is calculated as trivalent, with its 4f electrons held in the core, so their moment and levels are left out. Its PAW file is pslibrary's, regenerated with an added f projector that was set by agreement with VASP.", "The ground state's values with spin–orbit coupling are our DFT code's without it, plus the changes that VASP finds in r²SCAN, since our DFT code can't add it with our PAW files that hold 4f electrons in the core."], "caution": "The crystal's structure or ground state is in some doubt; see the notes after the results.", "values": {"mean_charges_e": {"Dy": 1.96, "Bi": 1.39, "S": -1.18}, "charges_of_unlike_sites_e": {"S1": -1.12, "S2": -1.26, "S3": -1.22, "S4": -1.31, "S5": -1.3, "S6": -1.2, "S7": -0.96, "S8": -1.16, "S9": -1.1}, "mean_basin_volumes_Å3": {"Dy": 15.7, "Bi": 21.2, "S": 25.6}}, "structure": {"cell": {"a": 28.126, "b": 3.813, "c": 12.531}, "sites": [["Dy", "4c", 0.059, 0.25, 0.2416], ["Dy", "4c", 0.1884, 0.25, 0.1166], ["Dy", "4c", 0.303, 0.25, 0.9343], ["Dy", "4c", 0.3188, 0.25, 0.264], ["Bi", "4c", 0.0654, 0.25, 0.5688], ["Bi", "4c", 0.4337, 0.25, 0.4382], ["S", "4c", 0.139, 0.25, 0.9015], ["S", "4c", 0.1482, 0.25, 0.3283], ["S", "4c", 0.163, 0.25, 0.5948], ["S", "4c", 0.2561, 0.25, 0.7394], ["S", "4c", 0.2701, 0.25, 0.4703], ["S", "4c", 0.3836, 0.25, 0.6283], ["S", "4c", 0.4255, 0.25, 0.2119], ["S", "4c", 0.4639, 0.25, 0.8909], ["S", "4c", 0.4942, 0.25, 0.6206]], "relaxed_in": "r²SCAN", "starting_structure": "a calculated one from the Materials Project"}, "ground_state": {"method": "r²SCAN", "program": "our DFT code", "energy_above_hull_meV_per_atom": 49, "magnetic_order_without_4f_moments": "none"}, "notes_on_the_results": {"notes": ["The remaining notes are on the crystal's structure and ground state.", "The crystal's relaxation moved far from the starting structure.", "Spin–orbit coupling narrows the gap in r²SCAN little, if at all. In our tests on such compounds of Pb, Bi or Po, that gap was typically 20 to 30% narrower than HSE06's, which may itself be too wide."]}, "run_times": {"this_property": ["Our DFT code, r²SCAN single point with Bader charges (60 atoms, 28 k-points): 60 s on 16 vCPUs (Intel Xeon)."]}}